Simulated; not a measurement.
{"formula": "La3Si2", "space_group": "Immm", "property": "a calculation that gave no result", "of": {"calculation": "magnetocrystalline anisotropy", "settings": {"functional": "r2SCAN", "self-consistent": false}}, "method": {"name": "magnetocrystalline anisotropy, for the crystal as relaxed in r²SCAN", "program": "dft"}, "caution": "The crystal's structure or ground state is in some doubt; see the notes after the results.", "structure": {"cell": {"a": 4.588, "b": 6.669, "c": 9.16}, "sites": [["La", "2a", 0, 0, 0], ["La", "4j", 0.5, 0, 0.2947], ["Si", "4h", 0, 0.1849, 0.5]], "relaxed_in": "r²SCAN", "starting_structure": "a calculated one from the Alexandria database"}, "ground_state": {"method": "r²SCAN", "program": "dft", "energy_above_hull_meV_per_atom": 54, "magnetic_order": "ferromagnetic", "kind_of_order_is_decided_in_this_method": false}, "notes_on_the_results": {"notes": ["The anisotropy is not settled, since the spins' response to spin–orbit coupling could not be solved.", "The remaining notes are on the crystal's structure and ground state.", "Another structure of this formula, one from the Materials Project in space group P4/mbm, lies 42 meV per atom below the crystal.", "The magnetic order is undecided, since the lowest states are too close to rank with confidence. DFT often gives a metal weak moments that the real one lacks, so this one's may not be real."]}, "run_times": {"this_calculation": ["r²SCAN single point with force-theorem magnetic anisotropy, stopped by an error (5 atoms, 360 k-points, spin-polarised): 22 s on 16 vCPUs (AMD EPYC)."]}}